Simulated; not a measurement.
{"formula": "Sc6GeS4", "space_group": "Cmcm", "property": "orbital make-up of the electronic states", "method": {"name": "r²SCAN, with Löwdin's projections of the states", "program": "our DFT code", "known_error": "In our tests on 61 crystals, our DFT code and VASP agreed within 0.05 eV on a centre and 1 point on a share nine times in ten, but another choice of orbitals often changes a share by 10 to 60% of itself, and typically moves a centre by 0.1 eV, or by 0.3 for an early metal's d and 0.7 for a metal's p."}, "notes": ["Our DFT code projects the states on free atoms' orbitals, made orthogonal by Löwdin's method, and our own script averages over energy, so counts and shares are approximate.", "A shell's centre is the mean energy of the middle 80% of its filled states, over all its element's atoms, and its marks are the means around their 10% and 90% points. Its count includes its share of the bonds, so a formally empty shell has one too.", "Energies are from the Fermi level, and states are counted down to −17 eV. A shell may have gaps between its marks, so its centre is a mean and needn't be a level. Weight in a distant band can pull a mark far out, and the centre too.", "Densities of states are of both spins, and are converged to about 5%, except beside narrow peaks and in dips. Those at the Fermi level are averaged over about 0.1 eV, so beside a steep edge they take in its tail.", "The rest of the states lies in shells that aren't named, such as most elements' outer s, or in no orbital, as between the atoms. Most metals' empty p shells aren't projected on, so their neighbours' counts and shares take in part of that weight.", "The d shell of Sc is wide enough to take in part of the neighbours' states, so its weight in the filled states and at the Fermi level can be too high."], "structure": {"cell": {"a": 3.714, "b": 12.057, "c": 18.427}, "sites": [["Sc", "4a", 0, 0, 0], ["Sc", "4c", 0, 0.1688, 0.25], ["Sc", "8f", 0, 0.273, 0.5862], ["Sc", "8f", 0, 0.4529, 0.1656], ["Ge", "4c", 0, 0.8327, 0.25], ["S", "8f", 0, 0.0899, 0.125], ["S", "8f", 0, 0.3618, 0.0417]], "relaxed_in": "r²SCAN", "starting_structure": "a calculated one from the Alexandria database"}, "values": {"filled_shells": {"Sc 3d": {"electrons_per_atom": 2.0, "centre_eV": -2.85, "lower_mark_eV": null, "upper_mark_eV": -0.2}, "Ge 4s": {"electrons_per_atom": 1.4, "centre_eV": -8.74, "lower_mark_eV": -9.2, "upper_mark_eV": -7.2}, "Ge 4p": {"electrons_per_atom": 3.5, "centre_eV": -2.43, "lower_mark_eV": -3.8, "upper_mark_eV": -1.3}, "S 3p": {"electrons_per_atom": 4.7, "centre_eV": -5.6, "lower_mark_eV": -6.8, "upper_mark_eV": -4.6}}, "states_at_the_fermi_level_per_eV_per_atom": 0.48, "mean_states_per_eV_per_atom_in_ranges_from_the_fermi_level": {"−1.5 to 0 eV": 0.39, "−0.3 to 0 eV": 0.56, "0 to 0.3 eV": 0.61, "0 to 1.5 eV": 0.76}, "shares_at_the_fermi_level_percent": {"Sc 3d": 86, "S 3p": 3, "Ge 4p": 2, "the rest": 9}, "states_at_the_fermi_level_per_eV_per_atom_of_its_element": {"Sc 3d": 0.76, "Ge 4s": 0.009, "Ge 4p": 0.097, "S 3p": 0.044}}, "ground_state": {"method": "r²SCAN", "program": "our DFT code", "energy_above_hull_meV_per_atom": 14, "magnetic_order": "none"}, "notes_on_the_results": {"notes": ["Part of Sc 3d lies far down, among the s bands, which pull its lower mark down to −8.6 eV, so that isn't given as a value.", "Within 1.5 eV of the Fermi level the density of states, per eV and atom and averaged over about 0.1 eV, is highest (1.22) at the upper end of that range. Within 1.5 eV of the Fermi level it is lowest (0.19) at −1.20 eV."]}, "run_times": {"this_property": ["Our DFT code, r²SCAN single point with density of states (22 atoms, 300 k-points, 1,444-point k-mesh for the density of states): 1.9 min on 16 vCPUs (AMD EPYC)."]}}